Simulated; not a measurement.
{"property": "migration barrier of a dopant or an impurity", "host": "MoS2", "host_structure": "bulk 2H", "guest": "H", "defect": "interstitial H", "charge": -1, "unpaired_electrons": 0, "choice_of_charge": "A rough first look in r²SCAN tried the charges +1 and −1. This one was taken as the lowest of those over part of the gap. It needn't be the stable one at a given Fermi level.", "definition": "The highest point of the lowest path that was found on which the guest can travel without end in at least one direction, counted from the defect's lowest form (a form is a relaxed local minimum), at a fixed charge and spin. As for diffusion in equilibrium, the path needn't pass through that form, though a guest that starts there has to get out of it first. The guest may take a host atom's site while that atom stays beside it (within 3.3 Å for the lowest form, unless the path has a lower one, and about 4.7 Å on the way, or 0.3 Å more in the larger cell). It leaves out the energy to form the defect, and any trapping at others.", "method": "Plane-wave PAW DFT in our DFT code, on the host's measured lattice (Physical Review B 65, 092105, 2002), with the supercell fixed and all atoms free, but for one far atom in each layer, whose two coordinates along the layer were fixed to keep the layers in register. Forms were relaxed from many starts and joined by climbing-image elastic bands, in r²SCAN at 420 eV, in 72 sites with one mean-value k-point. The search then went on from its low forms and hops in 192 sites with one mean-value k-point. In all it took 95 relaxations and 56 bands in r²SCAN. r²SCAN's barrier is from single points on the deciding structures, at 520 eV with 2×2×2 k-points. HSE06's adds to each of those the change from r²SCAN to HSE06 in the 72-site cell, where both relaxed the forms and the bands. HSE06 had no search of its own. The barrier has no spin polarisation. Single points at 420 eV, with the searches' k-points, then tested the lowest form and the highest saddle against r²SCAN's triplet and, if that lay under 2.5 eV above, against a start with opposite spins. Warnings about magnetism can come from those. A charged cell has a uniform background, and no correction, which would nearly cancel in a barrier. There is no zero-point, thermal, spin–orbit or added dispersion term.", "known_errors": "Against measured barriers of interstitials, r²SCAN missed 13 in covalent semiconductors, mostly silicon, by 0.11 eV on average (at worst 0.75 too low); 5 of H, Li and He in TiO₂, SnO₂ and In₂O₃ by 0.42 eV on average (at worst 1.15 too low); and 10 loosely measured ones, most in nitrides, by 0.43 eV on average (at worst 1.15 too low). HSE06 did about as well. None was of a halogen or in HfO₂, ZrO₂ or Al₂O₃, and a measured barrier can include trapping or be along a harder direction. The search can miss a lower form or path. A second one, with other random starts and twice the effort, moved 3 of 97 barriers by over 0.1 eV. VASP, on the same structures, came within 0.02 eV of 18 r²SCAN barriers of closed-shell defects in hosts with a gap, on average, and 0.11 at worst.", "migration_barrier_eV": {"r2SCAN": 0.29, "HSE06": 0.47}, "r2SCAN_barrier_is_for_travel": "within the (0 0 1) plane", "directions": {"about": "These are r²SCAN's as relaxed, and those by extent count from form A. Directions and planes are in the conventional cell, and stand for their equivalents, which together may span more dimensions than one path does. All but the lowest had a lighter search, and so are upper bounds.", "r2SCAN_barriers_by_extent_of_travel_eV": {"within the (0 0 1) plane": 0.3, "in all three dimensions": 1.19}}, "path": {"about": "Structures and energies here are r²SCAN's as relaxed, before the final single points, and energies count from form A. A letter stands for all of a form's copies by symmetry, and a hop may be taken either way. Up to five of the lowest forms are listed, with those on the path. Other atoms than those named may lie well off their sites.", "forms": {"A": {"r2SCAN_energy_eV": 0.0, "is": "H between the sites. Nearest to the guest are 1 S at 1.43 Å."}, "B": {"r2SCAN_energy_eV": 0.48, "is": "H between the sites. Nearest to the guest are 3 Mo at 1.86 to 1.95 Å."}, "C": {"r2SCAN_energy_eV": 0.6, "is": "H between the sites. Nearest to the guest are 1 S at 1.35 Å."}}, "hops": [{"hop": 1, "between": ["A", "A"], "largest_moves": "H by 2.2 Å", "r2SCAN_energies_along_it_eV": [0.01, 0.16, 0.3, 0.24, 0.07, 0.0], "is_the_highest": true}, {"hop": 2, "between": ["A", "A"], "largest_moves": "H by 0.9 Å", "r2SCAN_energies_along_it_eV": [0.01, 0.07, 0.27, 0.07, 0.0]}], "a_sequence_of_hops_that_repeats": [1, 2], "at_the_highest_saddle": "Nearest to the guest are 1 S at 1.52 Å and 1 S at 1.92 Å."}, "r2SCAN_as_relaxed_by_sites_in_the_supercell_eV": {"72": 0.39, "192": 0.3, "72, for the larger cell's form and saddle": 0.37}, "structures": {"about": "The cells are the host's measured ones. The atoms are those within 4.5 Å of the guest, in Å from it, as r²SCAN relaxed them. The saddle needn't lie beside the lowest form.", "space_group": "P6_3/mmc (194)", "conventional_cell_ang": [[3.169, 0.0, 0.0], [-1.585, 2.744, 0.0], [0.0, 0.0, 12.324]], "supercell_ang": [[12.676, 0.0, 0.0], [-6.338, 10.978, 0.0], [0.0, 0.0, 24.648]], "lowest_form": ["H 0.00 0.00 0.00", "S 0.01 -1.12 -0.90", "S -1.58 1.49 -1.07", "S 1.60 1.49 -1.07", "S -1.58 -0.37 1.99", "S 1.60 -0.37 1.99", "Mo -1.56 -0.36 -2.59", "Mo 1.57 -0.36 -2.59", "S 0.01 2.37 1.98", "Mo 0.01 2.39 -2.63", "S -3.17 -1.29 -1.08", "S 3.18 -1.29 -1.08", "S 0.01 -3.12 1.99", "Mo 0.01 -1.29 3.54", "Mo -1.58 1.46 3.54", "Mo 1.59 1.46 3.54", "Mo 0.00 -3.14 -2.74", "S 0.01 4.22 -1.08", "S 0.01 -1.26 -4.17", "S -3.16 2.37 1.98", "S 3.18 2.37 1.98", "S -1.54 -4.01 -1.11", "S 1.55 -4.01 -1.11"], "highest_saddle": ["H 0.00 0.00 0.00", "S 0.66 -0.38 -1.31", "S -0.86 0.49 1.65", "S -0.88 2.34 -1.38", "S -2.47 -0.42 -1.38", "S 2.30 0.51 1.68", "S 0.71 -2.24 1.68", "Mo -0.87 0.50 -2.93", "Mo 0.70 -0.41 3.23", "S 2.30 2.35 -1.38", "S -0.88 -3.17 -1.38", "S 0.71 3.25 1.68", "S -2.46 -2.25 1.68", "Mo 2.26 0.49 -2.92", "Mo 0.71 -2.21 -2.93", "Mo -2.44 -0.40 3.23", "Mo -0.88 2.32 3.23", "S 3.88 -0.41 -1.37", "S 2.30 -3.16 -1.37", "S -2.46 3.25 1.68", "S -4.05 0.50 1.67", "Mo 0.71 3.25 -2.94", "Mo -2.46 -2.25 -2.93"]}, "warnings_in_any_run_including_those_set_aside": {"cutoff_below_recommended": "The cutoff of 420 eV is below the recommended 500 eV.", "neb_end_point": "The last end point has a residual force of 0.0659 eV/Å, so the barrier from this end point is underestimated.", "neb_electronic_states": "The barrier may be based on energies from two different electronic states.", "lost_moment": "An atom or the cell lost its initial magnetic moment.", "gap_may_close": "The band gap may be spurious or overestimated because this calculation uses exact exchange with too few k-points."}, "run_times": ["a first look at one charge, with several r²SCAN relaxations side by side, in our DFT code (73 atoms): 189 s on 16 vCPUs (AMD EPYC).", "a stretch of the search, which is many r²SCAN relaxations and elastic bands, in our DFT code, 3 runs (73 to 193 atoms): 2,969 to 6,059 s each on 16 vCPUs (AMD EPYC).", "r²SCAN single point, in our DFT code, 2 runs (73 atoms): 14 s each on 16 vCPUs (AMD EPYC).", "r²SCAN single point, at the higher cutoff and on the finer mesh, in our DFT code, 3 runs (193 atoms): 241 to 256 s each on 16 vCPUs (AMD EPYC).", "relaxations in r²SCAN and then in HSE06, in our DFT code (73 atoms): 105 s on 16 vCPUs (AMD EPYC).", "elastic bands in r²SCAN and then in HSE06, with their ends' relaxations, in our DFT code, 2 runs (73 atoms): 460 to 551 s each on 16 vCPUs (AMD EPYC).", "HSE06 single point, in our DFT code (73 atoms): 72 s on 16 vCPUs (AMD EPYC).", "r²SCAN single points that test a closed shell against spin-polarised states, in our DFT code (193 atoms): 583 s on 16 vCPUs (AMD EPYC).", "r²SCAN and HSE06 single points that test a closed shell against spin-polarised states, in our DFT code, 2 runs (73 atoms): 298 to 462 s each on 16 vCPUs (AMD EPYC)."]}